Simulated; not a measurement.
{"formula": "SrMn2As2", "space_group": "P-3m1", "property": "relaxed structure and ground state", "method": {"name": "r²SCAN", "program": "dft", "in_general": "The crystal is relaxed with density functional theory in a plane-wave PAW code, using r²SCAN, a meta-GGA functional, with spin. DFT starts from a learned potential's guess (PET-MAD or PET-OMat) where that lies near the starting structure, and from the starting structure too where the guess goes far. A few collinear magnetic orders are tried wherever a moment survives, and the relaxation keeps the starting symmetry unless such an order lowers it. All this is at 0 K, for perfectly ordered crystals, without zero-point energy, spin–orbit coupling, a Hubbard U or long-range dispersion forces."}, "caution": "Some of these results are doubtful; see the notes after them.", "values": {"volume_Å3_per_atom": 23.22, "density_g_per_cm3": 4.97, "formation_energy_eV_per_atom": -0.929, "cohesive_energy_eV_per_atom": 3.73, "band_gap_eV": 0.41, "least_direct_gap_eV": 1.36, "magnetic_order": "antiferromagnetic", "net_spin_moment_μB_per_formula_unit": 0.0, "largest_atomic_spin_moment_μB": 4.07}, "structure": {"cell": {"a": 4.293, "c": 7.276}, "sites": [["Sr", "1a", 0, 0, 0], ["Mn", "2d", "1/3", "2/3", 0.3832], ["As", "2d", "1/3", "2/3", 0.729]], "relaxed_in": "r²SCAN", "starting_structure": "a calculated one from the Materials Project", "before_relaxation": {"space_group": "P-3m1", "cell": {"a": 4.076, "c": 7.351}, "sites": [["Sr", "1a", 0, 0, 0], ["Mn", "2d", "1/3", "2/3", 0.3877], ["As", "2d", "1/3", "2/3", 0.718]]}}, "notes_on_the_results": {"notes": ["Relaxed SrMn₂As₂: space group P-3m1, 5 atoms in the primitive cell, 23.22 Å³ per atom, 4.97 g/cm³", "Neighbours: Sr has 6 As at 3.17 Å [SrAs₆ octahedron, angles 85 to 95°]. Mn has 4 As (1 at 2.52 and 3 at 2.61 Å) and 3 Mn at 3.01 Å [MnAs₄ tetrahedron]. As has 4 Mn (1 at 2.52 and 3 at 2.61 Å) and 3 Sr at 3.17 Å. The shortest Sr–Mn distance is 3.73 Å.", "Formation energy: −0.929 eV per atom, from fcc Sr (space group Fm-3m, ferromagnetic in r²SCAN, unlike the real metal; the moments lower it by about 8 meV per atom), antiferromagnetic δ-Mn (space group Im-3m, lower in r²SCAN than its usual form) and black As (space group Cmce, not its usual form).", "Magnetism: antiferromagnetic, with no net moment. Spins are opposed in all of the Mn–Mn pairs at 3.01 Å and in none at 4.29 Å. The spins form alternating (001) layers, 1.7 to 5.6 Å apart. The moments within atomic spheres, whose radii are about 0.4 of each atom's shortest bond and so grow with it, are Mn ±4.07 μB.", "This is the lowest state found from ten collinear starts. On the structure relaxed from parallel spins, rougher runs with fewer k-points give the states these energies in meV per Mn, by the share of Mn–Mn pairs that are opposed: this order (all at 3.14 Å, all at 5.37 Å and all at 6.03 Å), −261; 2/3 at 3.14 Å, 1/3 at 5.37 Å and 1/3 at 6.03 Å, −251; all at 3.14 Å, all at 5.37 Å and none at 6.03 Å, −251; 2/3 at 3.14 Å, 1/3 at 5.37 Å and 2/3 at 6.03 Å, −249; parallel, 0. With each relaxed and with the full k-points, this state lies 305 meV per Mn below parallel spins. The list leaves out further states, from −246 up. In the list, the state at 0 is a metal.", "By our own fit to the orders' energies, the couplings compete. So a non-collinear order, which this search leaves out, may be lower.", "Band gap (r²SCAN): 0.41 eV, indirect, from Γ to M. The least direct gap is 1.36 eV, at a point near k = (0.1, 0.01, 0.01). Here k is in the reciprocal axes of the conventional cell."], "on_the_method": {"caveats": ["By our own fit to the orders' energies, the couplings compete. So a non-collinear order, which this search leaves out, may be lower."]}}, "run_times": {"this_calculation": ["The learned potential PET-OMat, first guess at the structure, which DFT may not use (5 atoms): 8 s on 4 vCPUs (Intel Xeon).", "r²SCAN single point, 9 runs (spin-polarised): from 5 s (5 atoms, 144 k-points) to 11 s (5 atoms, 972 k-points) on 4 vCPUs (AMD EPYC), summing to 75 s.", "r²SCAN single point, 6 runs (spin-polarised, light settings): from 5 s (10 atoms, 160 k-points) to 13 s (10 atoms, 256 k-points) on 16 vCPUs, summing to 59 s.", "r²SCAN relaxation, 2 runs (5 atoms, spin-polarised): 5 s (375 k-points, 4 steps) and 6 s (405 k-points, 6 steps) on 16 vCPUs (AMD EPYC).", "r²SCAN relaxation (5 atoms, 196 k-points, spin-polarised, 6 steps): 12 s on 4 vCPUs (AMD EPYC).", "r²SCAN single point with band energies, 5 runs (5 atoms, 375 k-points, spin-polarised): from 10 s (bands at 19 k-points) to 22 s (bands at 139 k-points) on 4 vCPUs (AMD EPYC), summing to 64 s.", "Together these used 29 vCPU-minutes."]}}